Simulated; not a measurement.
{"formula": "BaMnF5", "space_group": "P2_12_12_1", "property": "a calculation that gave no result", "of": {"calculation": "magnetocrystalline anisotropy", "settings": {"functional": "r2SCAN", "self-consistent": false}}, "method": {"name": "magnetocrystalline anisotropy, for the crystal as relaxed in r²SCAN+U (U = 1.7 eV on Mn)", "program": "dft"}, "notes": ["The remaining notes are on the crystal's structure and ground state.", "In our tests on five chlorides and bromides, the gap in r²SCAN with a U was up to 1.5 eV too narrow. We have tested no fluoride, whose gap may be several eV too narrow.", "r²SCAN+U can choose the wrong magnetic order, or give one to a crystal that really has none."], "caution": "The crystal's structure or ground state is in some doubt; see the notes after the results.", "structure": {"cell": {"a": 4.836, "b": 5.82, "c": 14.148}, "sites": [["Ba", "4a", 0.2362, 0.1301, 0.1617], ["Mn", "4a", 0.1568, 0.114, 0.4159], ["F", "4a", -0.0012, 0.8857, 0.4874], ["F", "4a", 0.0533, 0.8755, 0.003], ["F", "4a", 0.1463, 0.615, 0.1651], ["F", "4a", 0.1942, 0.1293, 0.8226], ["F", "4a", 0.2047, 0.6465, 0.8416]], "relaxed_in": "r²SCAN+U (U = 1.7 eV on Mn)", "starting_structure": "a measured one from the Crystallography Open Database"}, "ground_state": {"method": "r²SCAN+U", "program": "dft", "energy_above_hull_meV_per_atom": 0, "magnetic_order": "ferromagnetic", "kind_of_order_is_decided_in_this_method": false}, "notes_on_the_results": {"notes": ["The anisotropy is not settled, since the spins' response to spin–orbit coupling comes out unstable. An unstable response may be the method's fault, or the calculated collinear order may be no minimum.", "The remaining notes are on the crystal's structure and ground state.", "The magnetic order is undecided, since the lowest states are too close to rank with confidence.", "The gap depends on the order: in r²SCAN+U and on the same k-points, another state, with opposed spins and no net moment, has a gap that is 0.11 eV wider."]}, "run_times": {"this_calculation": ["r²SCAN single point with force-theorem magnetic anisotropy, stopped by an error, 3 runs (28 atoms, 30 k-points, spin-polarised): 94 s to 1.7 min each on 16 vCPUs (AMD EPYC), summing to 4.9 min."]}}